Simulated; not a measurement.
{"formula": "Sr2CoUO6", "space_group": "P2_1/c", "property": "phonon spectrum", "method": {"name": "harmonic phonons by finite displacements in r²SCAN+U", "program": "The DFT code for the forces and phonopy 4.13 for the interpolation, with our own scripts for the force constants and sums", "known_error": "In our tests of r²SCAN on magnetic insulators, mostly with a U, the highest optical frequency at Γ, without any longitudinal shift, was typically 1% from the measured one and at worst 35% (17 crystals), and the entropy, which lacks the spins' part, up to 22% too low (4)."}, "notes": ["The force constants are from frozen waves at 8 distinct wavevectors, on a superlattice that is at least 11 Å across.", "The LO–TO splitting is from Born charges and ε∞ found by perturbation theory with PBEsol+U, on the crystal as relaxed in PBEsol+U, with a U of 3.32 eV on Co, so the longitudinal modes and the highest frequency are less sure than the rest.", "The sums over the modes are given whether or not the crystal survives to each temperature, and leave out anharmonicity, thermal expansion and the spins' part.", "An instability between the calculated wavevectors could be missed, as could a weak one to a uniform strain.", "The Debye temperature is that of a Debye spectrum with the same mean frequency, and can lie far from the usual one, which rests on the sound waves.", "The dispersion's lines are in the reciprocal axes of the conventional cell, and run from Γ up to the wave that doubles the primitive cell. A point with * is interpolated, which is least sure for the lowest branches, and can make a real mode imaginary. At ζ = 0 the longitudinal modes have their shift for that direction.", "Wavevectors q are in the reciprocal axes of the conventional cell.", "The vibrations are calculated without spin–orbit coupling, which can shift them with such heavy atoms.", "The remaining notes are on the crystal's structure and ground state.", "In our tests on oxides, the gap in r²SCAN with a U missed measured ones by 0.5 eV on average, and was about as often too wide as too narrow.", "With spin–orbit coupling a gap in r²SCAN+U is usually too narrow, so it needn't be nearer the real one than the gap without.", "r²SCAN+U can choose the wrong magnetic order, or give one to a crystal that really has none."], "structure": {"cell": {"a": 5.793, "b": 5.839, "c": 10.008, "beta": 125.15}, "sites": [["Sr", "4e", 0.2402, 0.0365, 0.7486], ["Co", "2a", 0, 0, 0], ["U", "2d", 0.5, 0, 0.5], ["O", "4e", 0.1773, 0.2111, 0.4618], ["O", "4e", 0.2476, 0.7164, 0.4578], ["O", "4e", 0.3285, 0.0203, 0.252]], "relaxed_in": "r²SCAN+U (U = 2.3 eV on Co and 1 eV on uranium)", "starting_structure": "a calculated one from the Materials Project"}, "values": {"has_imaginary_modes": false, "highest_frequency_cm-1": 727, "optical_frequencies_at_gamma_cm-1": [75, 84, 97, 106, 111, 114, 127, 129, 130, 131, 135, 136, 142, 148, 149, 150, 155, 171, 181, 194, 208, 211, 218, 218, 220, 242, 249, 250, 251, 262, 265, 284, 284, 288, 300, 310, 317, 327, 334, 337, 343, 359, 364, 366, 367, 378, 394, 418, 535, 535, 542, 547, 548, 571, 617, 709, 727], "frequencies_at_zone_boundary_cm-1": {"q = (0, 0, 1/2)": [53, 53, 57, 57, 95, 95, 110, 110, 112, 112, 115, 115, 131, 131, 146, 146, 156, 156, 166, 166, 175, 175, 192, 192, 214, 214, 222, 222, 239, 239, 256, 256, 264, 264, 285, 285, 291, 291, 322, 322, 343, 343, 351, 351, 361, 361, 367, 367, 401, 401, 469, 469, 537, 537, 546, 546, 657, 657, 720, 720], "q = (1/2, 0, 0)": [59, 63, 73, 79, 89, 94, 99, 99, 101, 113, 114, 130, 140, 141, 150, 153, 154, 159, 161, 163, 172, 180, 188, 192, 196, 208, 218, 218, 227, 231, 241, 253, 253, 255, 285, 293, 307, 308, 319, 319, 321, 335, 344, 345, 376, 379, 408, 409, 459, 467, 472, 477, 482, 490, 494, 496, 678, 682, 718, 718], "q = (1/2, 0, 1/2)": [61, 61, 71, 71, 97, 97, 101, 101, 110, 110, 120, 120, 139, 139, 144, 144, 155, 155, 157, 157, 184, 184, 188, 188, 203, 203, 226, 226, 234, 234, 251, 251, 262, 262, 275, 275, 306, 306, 321, 321, 331, 331, 344, 344, 376, 376, 387, 387, 453, 453, 464, 464, 487, 487, 554, 554, 665, 665, 717, 717], "q = (0, 1/2, 1/2)": [61, 61, 67, 67, 82, 82, 100, 100, 105, 105, 129, 129, 144, 144, 155, 155, 164, 164, 165, 165, 180, 180, 198, 198, 207, 207, 224, 224, 230, 230, 250, 250, 252, 252, 285, 285, 308, 308, 325, 325, 331, 331, 345, 345, 371, 371, 402, 402, 466, 466, 474, 474, 488, 488, 490, 490, 681, 681, 716, 716], "q = (0, 1/2, 0)": [62, 62, 74, 74, 93, 93, 100, 100, 107, 107, 125, 125, 129, 129, 148, 148, 155, 155, 176, 176, 181, 181, 200, 200, 208, 208, 227, 227, 233, 233, 245, 245, 276, 276, 281, 281, 296, 296, 321, 321, 338, 338, 344, 344, 366, 366, 386, 386, 440, 440, 471, 471, 491, 491, 553, 553, 666, 666, 715, 715], "q = (1/2, 1/2, 1/2)": [67, 67, 78, 78, 88, 88, 104, 104, 107, 107, 131, 131, 132, 132, 135, 135, 142, 142, 179, 179, 183, 183, 197, 197, 208, 208, 214, 214, 250, 250, 268, 268, 276, 276, 289, 289, 296, 296, 317, 317, 318, 318, 331, 331, 359, 359, 368, 368, 420, 420, 541, 541, 548, 548, 567, 567, 616, 616, 709, 709], "q = (1/2, 1/2, 0)": [76, 76, 85, 85, 89, 89, 92, 92, 99, 99, 117, 117, 139, 139, 141, 141, 162, 162, 174, 174, 182, 182, 197, 197, 204, 204, 209, 209, 245, 245, 272, 272, 277, 277, 284, 284, 293, 293, 313, 313, 323, 323, 333, 333, 378, 378, 385, 385, 450, 450, 456, 456, 551, 551, 557, 557, 646, 646, 710, 710]}, "dispersion_cm-1": {"(ζ, 0, 0)": {"ζ = 0": [0, 0, 0, 75, 85, 97, 106, 111, 114, 128, 129, 130, 131, 136, 138, 142, 149, 149, 155, 160, 171, 181, 194, 208, 218, 218, 220, 224, 242, 249, 250, 251, 264, 271, 284, 286, 288, 300, 310, 319, 331, 337, 343, 359, 364, 366, 367, 375, 378, 394, 418, 535, 536, 545, 547, 571, 617, 660, 709, 727], "ζ = 1/4*": [47, 48, 69, 71, 88, 96, 103, 107, 118, 118, 121, 123, 134, 136, 137, 143, 146, 154, 161, 162, 170, 182, 189, 206, 209, 214, 218, 220, 235, 240, 251, 254, 257, 258, 278, 283, 298, 305, 313, 320, 327, 341, 346, 354, 370, 377, 385, 393, 410, 425, 427, 506, 519, 521, 528, 538, 656, 671, 712, 723], "ζ = 1/2": [59, 63, 73, 79, 89, 94, 99, 99, 101, 113, 114, 130, 140, 141, 150, 153, 154, 159, 161, 163, 172, 180, 188, 192, 196, 208, 218, 218, 227, 231, 241, 253, 253, 255, 285, 293, 307, 308, 319, 319, 321, 335, 344, 345, 376, 379, 408, 409, 459, 467, 472, 477, 482, 490, 494, 496, 678, 682, 718, 718]}, "(0, ζ, 0)": {"ζ = 0": [0, 0, 0, 75, 84, 97, 106, 111, 114, 127, 129, 131, 132, 135, 141, 142, 148, 149, 155, 159, 171, 185, 194, 211, 216, 218, 219, 220, 242, 249, 250, 251, 262, 265, 284, 284, 300, 310, 317, 327, 327, 334, 343, 347, 359, 366, 367, 372, 378, 394, 418, 535, 542, 547, 548, 571, 617, 654, 709, 727], "ζ = 1/4*": [35, 42, 66, 74, 85, 94, 103, 108, 112, 119, 122, 128, 129, 131, 142, 148, 152, 155, 161, 169, 175, 182, 194, 208, 211, 211, 222, 228, 238, 242, 246, 254, 263, 275, 281, 281, 295, 306, 317, 325, 327, 336, 341, 357, 362, 368, 381, 386, 400, 411, 427, 496, 526, 533, 547, 564, 646, 660, 709, 724], "ζ = 1/2": [62, 62, 74, 74, 93, 93, 100, 100, 107, 107, 125, 125, 129, 129, 148, 148, 155, 155, 176, 176, 181, 181, 200, 200, 208, 208, 227, 227, 233, 233, 245, 245, 276, 276, 281, 281, 296, 296, 321, 321, 338, 338, 344, 344, 366, 366, 386, 386, 440, 440, 471, 471, 491, 491, 553, 553, 666, 666, 715, 715]}, "(0, 0, ζ)": {"ζ = 0": [0, 0, 0, 75, 85, 97, 106, 111, 114, 127, 129, 130, 131, 136, 142, 148, 149, 149, 153, 155, 171, 181, 196, 208, 214, 218, 220, 226, 242, 249, 250, 251, 262, 273, 284, 288, 289, 300, 310, 326, 333, 337, 343, 359, 361, 364, 366, 367, 378, 394, 418, 535, 538, 543, 547, 571, 617, 660, 709, 727], "ζ = 1/4*": [28, 30, 52, 70, 76, 104, 106, 109, 112, 121, 121, 129, 131, 135, 142, 147, 151, 154, 158, 162, 170, 180, 190, 211, 212, 213, 217, 225, 241, 244, 249, 258, 260, 270, 284, 287, 292, 293, 316, 325, 334, 341, 347, 357, 358, 363, 366, 370, 389, 413, 413, 528, 537, 537, 544, 550, 639, 661, 713, 725], "ζ = 1/2": [53, 53, 57, 57, 95, 95, 110, 110, 112, 112, 115, 115, 131, 131, 146, 146, 156, 156, 166, 166, 175, 175, 192, 192, 214, 214, 222, 222, 239, 239, 256, 256, 264, 264, 285, 285, 291, 291, 322, 322, 343, 343, 351, 351, 361, 361, 367, 367, 401, 401, 469, 469, 537, 537, 546, 546, 657, 657, 720, 720]}}, "density_of_states": {"bin_width_cm-1": 40, "percent_of_modes": [0, 6, 12, 12, 10, 9, 9, 8, 8, 7, 3, 3, 3, 5, 0, 0, 3, 3, 1]}, "mean_frequency_cm-1": 280, "mean_frequency_by_element_cm-1": {"Sr": 129, "Co": 196, "U": 173, "O": 361}, "debye_temperature_of_the_mean_frequency_K": 536, "widest_gap_cm-1": 45, "branch_groups": [{"branches": 56, "range_cm-1": [0, 571], "kinetic_energy_percent": {"O": 57, "Sr": 21, "Co": 11, "U": 11}}, {"branches": 2, "range_cm-1": [616, 682], "kinetic_energy_percent": {"O": 94}}, {"branches": 2, "range_cm-1": [709, 727], "kinetic_energy_percent": {"O": 100}}], "zero_point_energy_meV_per_atom": 52.0, "vibrational_free_energy_meV_per_atom": {"50 K": 52, "100 K": 49, "200 K": 37, "298 K": 16, "600 K": -88, "1000 K": -283}, "vibrational_entropy_J_per_K_mol_atoms": {"50 K": 1.9, "100 K": 6.9, "200 K": 16.8, "298 K": 24.6, "600 K": 40.3, "1000 K": 52.7}, "isochoric_heat_capacity_J_per_K_mol_atoms": {"50 K": 4.2, "100 K": 10.6, "200 K": 17.8, "298 K": 20.9, "600 K": 23.8, "1000 K": 24.5}, "isochoric_specific_heat_at_298_K_J_per_g_K": 0.368, "mean_on_site_force_constant_N_per_m": {"Sr": 103, "Co": 146, "U": 688, "O": 147}, "rms_displacement_along_one_axis_at_298_K_Å": {"Sr": 0.089, "Co": 0.072, "U": 0.06, "O": 0.096}, "rms_displacement_along_one_axis_at_0_K_Å": {"Sr": 0.042, "Co": 0.04, "U": 0.025, "O": 0.061}, "rms_displacement_by_axis_at_298_K_Å": {"Sr": {"a": 0.087, "b": 0.091, "c": 0.088}, "Co": {"a": 0.072, "b": 0.073, "c": 0.07}, "U": {"a": 0.06, "b": 0.061, "c": 0.06}, "O": {"a": 0.094, "b": 0.097, "c": 0.095}}}, "ground_state": {"method": "r²SCAN+U", "program": "dft", "energy_above_hull_meV_per_atom": 12, "magnetic_order": "antiferromagnetic"}, "notes_on_the_results": {"notes": ["The optical frequencies at Γ are without the shift of the longitudinal modes, which takes none above the highest.", "The zone's boundary is listed only where a wave doubles the cell. The softest mode there has 45% of its kinetic energy on U, 33% on Sr and 15% on O, and moves the atoms mostly along a.", "The forces are those of its calculated antiferromagnetic order at 0 K."]}, "run_times": {"this_property": ["r²SCAN+U single point, 145 runs (spin-polarised): from 64 s (20 atoms, 96 k-points) to 7.1 min (40 atoms, 48 k-points) on 16 vCPUs, summing to 9.1 h.", "PBEsol+U single point, 4 runs (20 atoms, spin-polarised): from 17 s (24 k-points, light settings) to 2.5 min (36 k-points) on 4 vCPUs (AMD EPYC), summing to 3.7 min.", "PBEsol+U single point (20 atoms, 150 k-points, spin-polarised): 42 s on 16 vCPUs (AMD EPYC).", "PBEsol+U search for the lowest filling of the orbitals, 2 runs (20 atoms, 8 k-points, spin-polarised, light settings): 12 s to 2.0 min each on 4 vCPUs (AMD EPYC).", "PBEsol+U relaxation (20 atoms, 36 k-points, spin-polarised, 5 steps): 51 s on 16 vCPUs (AMD EPYC).", "PBEsol+U single point with band energies, 2 runs (20 atoms, 150 k-points, spin-polarised): 37 s (bands at 45 k-points) and 46 s (bands at 148 k-points) on 16 vCPUs (AMD EPYC).", "PBEsol+U DFPT permittivity and Born charges with their ground state (20 atoms, 96 k-points, 384-point k-mesh for the field's response in a reduced basis, spin-polarised): 9.4 min on 32 vCPUs (AMD EPYC).", "phonopy, phonon spectrum and thermal properties from given force constants (20 atoms): 4 s on 4 vCPUs (AMD EPYC).", "phonopy, phonon density of states from given force constants (20 atoms): 2 s on 4 vCPUs (AMD EPYC).", "phonopy, phonon dispersion from given force constants (20 atoms): 2 s on 4 vCPUs (AMD EPYC).", "Together these used 152 vCPU-hours."]}}